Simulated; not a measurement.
{"formula": "CsGdZnO3", "space_group": "Cmcm", "property": "magnetic ground state among collinear orders", "method": {"name": "r²SCAN", "program": "dft", "known_error": "On compounds whose moments are Gd's in our tests, it told rightly whether a magnet has a net moment or is an antiferromagnet in 74 of 88, and gave a net moment to 14 of the 68 antiferromagnets. Its competing phases and elements may have used any of our builds. Put on one zero, their energies agreed within 0.13 meV per atom in nine of ten, but about one magnetic run in fifty ended in another state."}, "notes": ["The moments are spins alone, and a site's is that within a sphere whose radius is about 0.4 of its atom's shortest bond.", "The gap in r²SCAN is typically 20 to 30% too narrow, by our tests."], "caution": "Some of these results are doubtful; see the notes after them.", "structure": {"cell": {"a": 3.607, "b": 13.329, "c": 9.272}, "sites": [["Cs", "4c", 0, 0.2726, 0.25], ["Gd", "4a", 0, 0, 0], ["Zn", "4c", 0, 0.5498, 0.25], ["O", "4c", 0, 0.9687, 0.25], ["O", "8f", 0, 0.3967, 0.5597]], "relaxed_in": "r²SCAN", "starting_structure": "a calculated one, made by putting other elements into a structure from the Materials Project or the Crystallography Open Database and relaxing it with the learned potential PET-OMat"}, "values": {"magnetic_order": "antiferromagnetic", "kind_of_order_is_decided_in_this_method": true, "net_moment_μB_per_formula_unit": 0.0, "site_moments_μB": {"Gd": [6.86, -6.86]}, "list_of_orders": [{"order": "the ground state's order (spins opposed in all of the Gd–Gd pairs at 3.61 Å, all at 4.64 Å and half at 6.90 Å)", "energy_meV_per_magnetic_atom": -3.3}, {"order": "spins opposed in all of the Gd–Gd pairs at 3.61 Å, half at 4.64 Å and half at 6.90 Å", "energy_meV_per_magnetic_atom": -3.0}, {"order": "spins opposed in all of the Gd–Gd pairs at 3.61 Å, none at 4.64 Å and half at 6.90 Å", "energy_meV_per_magnetic_atom": -2.8}, {"order": "spins opposed in none of the Gd–Gd pairs at 3.61 Å, all at 4.64 Å and all at 6.90 Å", "energy_meV_per_magnetic_atom": -0.5}, {"order": "parallel spins", "energy_meV_per_magnetic_atom": 0}]}, "ground_state": {"method": "r²SCAN", "program": "dft", "energy_above_hull_meV_per_atom": 22}, "notes_on_the_results": {"notes": ["By their coarse meshes of k-points, the list's energies can be several meV off.", "Spins are opposed in all of the Gd–Gd pairs at 3.61 Å and in all at 4.64 Å. The spins form alternating (112) layers, 2.8 Å apart. The pairs that O bridges at over 140° are Gd–O–Gd at 4.64 Å (160°), all opposed.", "This is the lowest state found from nine collinear starts. The list's distances and energies, per Gd, are from rougher runs with fewer k-points, on the structure relaxed from parallel spins. With the full k-points, and relaxed only where that promised a gain, this state lies 3.2 meV per Gd below parallel spins. Relaxing this order promised next to no gain, so its structure is the one to which the parallel start relaxed. The list leaves out further states, from −0.5 up."]}}